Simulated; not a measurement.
{"formula": "ScRuIrAl", "space_group": "F-43m", "property": "optical response and colour of a metal", "method": {"name": "r²SCAN", "program": "dft", "known_error": "In our tests on 21 metals, its reflectance near 633 nm missed the measured one by 4 percentage points in the median, but by 19 to 28 in copper, TiN and AuAl₂, and in an earlier test by 38 in VN."}, "notes": ["The spectrum is that of independent particles, without local fields or spin–orbit coupling. The free electrons' damping isn't calculated, but taken as 0.1 eV. The transitions between bands are smeared by 0.1 eV, and their lifetimes, which would smooth peaks and dips, are left out.", "A reflectance is a flat surface's at normal incidence, and the colour is that of its mirror reflection in daylight. They and ε are means over polarisations. The film is free-standing and has that mean ε, and the sunlight is AM1.5G. The sphere is far smaller than the wavelength, and a value for a range is a mean over photon energy. The dip is the lowest clear local minimum from 390 to 750 nm, and its place is only rough.", "The lowest plasmon is taken as the first energy at which ε₁ rises through zero with an ε₂ under 2, or under 5 if that zero is sharp. The strongest peak of energy loss can lie far higher. Over 8 eV ε₁ often grazes zero, so the plasmon can be many eV wide, and another zero could have counted. Its energy hasn't been tested against measurement."], "values": {"unscreened_plasma_energy_of_free_electrons_eV": 5.41, "lowest_plasmon_eV": 18.92, "interband_onset_eV": null, "reflectance_percent": {"450 nm": 31, "550 nm": 50, "633 nm": 46, "650 nm": 43}, "permittivity_at_633_nm": {"ε1": 8.4, "ε2": 17}, "dip_in_reflectance": {"wavelength_nm": 450, "reflectance_percent": 31}, "interband_ε2": {"0.5 eV": 59, "0.75 eV": 28, "1 eV": 15, "1.25 eV": 7.3, "1.5 eV": 10, "2 eV": 17, "3 eV": 8.9, "5 eV": 16}, "colour_CIELAB": {"L*": 75, "a*": -7, "b*": 17, "C*": 19}, "sunlight_absorbed_by_an_opaque_piece_percent": 46, "daylight_through_a_10_nm_film_percent": 28, "absorption_of_a_small_sphere_in_water_um2_per_um3": {"400 to 700 nm": 15, "700 to 1350 nm": 9.9}, "mean_interband_ε2_from_800_to_2500_nm": 20}, "structure": {"cell": {"a": 6.194}, "sites": [["Sc", "4a", 0, 0, 0], ["Ru", "4c", 0.25, 0.25, 0.25], ["Ir", "4d", 0.75, 0.75, 0.75], ["Al", "4b", 0.5, 0.5, 0.5]], "relaxed_in": "r²SCAN", "starting_structure": "a calculated one from the Alexandria database"}, "ground_state": {"method": "r²SCAN", "program": "dft", "energy_above_hull_meV_per_atom": 51, "magnetic_order": "none"}, "notes_on_the_results": {"notes": ["The mean ε₁ first rises through zero at 1.61 eV, but with an ε₂ of 8.6 that is too damped to count as a plasmon. The lowest zero that is sharp, or has little loss, is the plasmon at 18.92 eV.", "Up to 8 eV, the mean ε₂ of the transitions between bands has local peaks of 18 at 2.1 eV and 19 at 4.3 eV. It is already over 1 at 0.3 eV, the lowest energy that is looked at, so no onset is given. A clear window, in which it stays under 1 just above the plasmon, is looked for only where the plasmon lies under 5 eV.", "Between 0.5 and 5 eV, a small sphere of it in water absorbs with its most prominent peak at 2.56 eV, where its cross-section for each volume is 24 μm² per μm³ and ε is 1.3 + 9.1i. By 5 eV that cross-section has risen further, to 33. The sphere's plasmon needs ε₁ near −3.5 and a small ε₂."]}, "run_times": {"this_property": ["r²SCAN single point with independent-particle optics (4 atoms, 1,024 k-points, 58 bands, k·p interpolation between the k-points): 27 s on 4 vCPUs (AMD EPYC)."]}}